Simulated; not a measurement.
{"formula": "K2NaAgCl4", "space_group": "Imma", "property": "relaxed structure and formation energy", "method": {"name": "r²SCAN+rVV10", "program": "dft"}, "notes": ["A learned potential took the relaxation's first steps, and DFT finished it. No distortion of lower symmetry was looked for, except any that an order of spins or orbitals brings, so the crystal may be unstable against one.", "The hull is built from a list of measured and predicted phases of these elements, in the same method. Most of those were relaxed by a learned potential and then loosely by DFT, which in a few left the potential's cell as it was.", "In our tests the cohesive energies of 22 transition metals missed by 0.4 eV per atom on average, and a compound carries its elements' errors in proportion.", "A label such as K1 counts that element's sites, in the structure's order.", "The formation energy is relative to bcc K, bcc Na, fcc Ag and Cl₂ molecules.", "Our list of phases has no other structure of this formula, so none was compared.", "r²SCAN+rVV10 puts Cu's and Ag's filled d levels too high, so such a compound's gap is typically 1 to 2 eV too narrow, and can close."], "values": {"formation_energy_eV_per_atom": -1.822, "energy_above_hull_meV_per_atom": 27, "cohesive_energy_eV_per_atom": 3.25, "band_gap_eV": 3.57, "gap_is_direct": false, "least_direct_gap_eV": 3.66, "density_g_per_cm3": 2.89, "volume_Å3_per_atom": 25.21, "magnetic_order": "none", "dimensions_of_bonding": 3, "is_polar": false, "nearest_neighbours_Å": {"Ag–Cl": 2.81, "Na–Cl": 2.82, "K–Cl": 3.05}, "neighbours": {"K1": "6 Cl at 3.06 Å [KCl₆ octahedron, angles 86 to 94°]", "K2": "6 Cl at 3.05 Å [KCl₆ octahedron, angles 85 to 95°]", "Na": "6 Cl (4 at 2.82 and 2 at 2.83 Å) [NaCl₆ octahedron, angles 85 to 95°]", "Ag": "6 Cl (4 at 2.81 and 2 at 2.82 Å) [AgCl₆ octahedron, angles 84 to 96°]", "Cl1": "2 Na at 2.82 Å, 1 Ag at 2.82 Å and 3 K (2 at 3.05 and 1 at 3.06 Å)", "Cl2": "2 Ag at 2.81 Å, 1 Na at 2.83 Å and 3 K (1 at 3.05 and 2 at 3.06 Å)"}, "lowest_mixture_of_other_formulas": [{"formula": "KCl", "space_group": "Fm-3m", "share_of_atoms": 0.5, "formation_energy_eV_per_atom": -2.288, "structure_is_from": "the Materials Project"}, {"formula": "AgCl", "space_group": "Fm-3m", "share_of_atoms": 0.25, "formation_energy_eV_per_atom": -0.673, "structure_is_from": "the Materials Project"}, {"formula": "NaCl", "space_group": "Fm-3m", "share_of_atoms": 0.25, "formation_energy_eV_per_atom": -2.147, "structure_is_from": "the Materials Project"}], "energy_above_that_mixture_meV_per_atom": 27}, "structure": {"cell": {"a": 8.211, "b": 8.364, "c": 11.745}, "sites": [["K", "4a", 0, 0, 0], ["K", "4c", 0.25, 0.25, 0.25], ["Na", "4d", 0.25, 0.25, 0.75], ["Ag", "4b", 0, 0, 0.5], ["Cl", "8h", 0, 0.0196, 0.74], ["Cl", "8i", 0.2278, 0.25, 0.5096]], "relaxed_in": "r²SCAN+rVV10", "before_relaxation": {"source": "a calculated one from the Alexandria database", "space_group": "Imma", "cell": {"a": 8.372, "b": 8.469, "c": 12.153}, "sites": [["K", "4a", 0, 0, 0], ["K", "4c", 0.25, 0.25, 0.25], ["Na", "4d", 0.25, 0.25, 0.75], ["Ag", "4b", 0, 0, 0.5], ["Cl", "8h", 0, 0.0199, 0.7455], ["Cl", "8i", 0.2224, 0.25, 0.5081]]}}, "notes_on_the_results": {"notes": ["Through its 6 Cl, Na shares edges with 2 Na and 4 Ag. Through its 6 Cl, Ag shares edges with 4 Na and 2 Ag. That count leaves out K.", "No moments survive from a start with parallel spins.", "The band gap is indirect, from the zone-boundary point k = (0.5, 0, 0.5) to Γ. The least direct gap lies at Γ. Here k is in the reciprocal axes of the conventional cell."], "on_the_method": {"known_error": "On compounds with a large volume per atom in our tests, it missed measured formation enthalpies by 0.06 eV per atom and volumes by 1.7% on average. Its competing phases and elements may have used any of our builds. Put on one zero, their energies agreed within 0.13 meV per atom in nine of ten, but about one magnetic run in fifty ended in another state."}}, "run_times": {"relaxation_and_ground_state": ["The learned potential PET-MAD, first guess at the structure, which DFT may not use (16 atoms): 13 s on 4 vCPUs (AMD EPYC).", "r²SCAN+rVV10 single point (16 atoms, 3×3×3 k-mesh, spin-polarised): 15 s on 4 vCPUs (Intel Xeon).", "r²SCAN+rVV10 single point (16 atoms, 5×5×5 k-mesh): 9 s on 16 vCPUs (Intel Xeon).", "r²SCAN+rVV10 relaxation (16 atoms, 3×3×3 k-mesh, 5 steps): 8 s on 16 vCPUs (Intel Xeon).", "r²SCAN+rVV10 single point with band energies, 2 runs (16 atoms, 3×3×3 k-mesh): 5 s (bands at 20 k-points) and 11 s (bands at 55 k-points) on 16 vCPUs.", "r²SCAN+rVV10 single point with band energies (16 atoms, 3×3×3 k-mesh, bands at 11 k-points): 14 s on 4 vCPUs (Intel Xeon).", "Together these used 12 vCPU-minutes."]}}